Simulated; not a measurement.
{"formula": "Ba5Sb3", "space_group": "P6_3/mcm", "property": "Raman spectrum", "method": {"name": "harmonic modes at Γ, from force constants by displacements in r²SCAN+rVV10", "program": "The DFT code, with our own scripts for the modes and their symmetries", "known_error": "In our tests on 11 magnets with a gap, ten of them with a U, half of 62 measured Raman lines were met within 1.2%, and nine in ten within 3.8%."}, "notes": ["Only a few kinds of bond are examined in naming a mode's motion, so it may also stretch others.", "Scattering by magnons is left out.", "The values leave out spin–orbit coupling.", "The remaining notes are on the crystal's structure and ground state.", "r²SCAN+rVV10 can choose the wrong magnetic order, or give one to a crystal that really has none."], "caution": "Some of these results are doubtful; see the notes after them.", "values": {"lines_allowed_by_symmetry": 10, "strongest_line_cm-1": null, "strongest_line_percent_of_area": null, "strongest_line_efficiency_1e-9_per_cm_per_sr": null, "total_efficiency_1e-9_per_cm_per_sr": null, "lines": [{"frequency_cm-1": 11, "symmetry": "E1g", "kinetic_energy_and_motion": "Ba 93%"}, {"frequency_cm-1": 51, "symmetry": "E2g", "kinetic_energy_and_motion": "Ba 93%"}, {"frequency_cm-1": 55, "symmetry": "E1g", "kinetic_energy_and_motion": "Ba 78%, Sb 22%"}, {"frequency_cm-1": 59, "symmetry": "E2g", "kinetic_energy_and_motion": "Ba 73%, Sb 27%"}, {"frequency_cm-1": 81, "symmetry": "A1g", "kinetic_energy_and_motion": "Ba 71%, Sb 29%"}, {"frequency_cm-1": 81, "symmetry": "E1g", "kinetic_energy_and_motion": "Sb 70%, Ba 30%; stretches Ba–Sb"}, {"frequency_cm-1": 97, "symmetry": "E2g", "kinetic_energy_and_motion": "Ba 61%, Sb 39%"}, {"frequency_cm-1": 101, "symmetry": "E2g", "kinetic_energy_and_motion": "Sb 88%; stretches Ba–Sb"}, {"frequency_cm-1": 110, "symmetry": "A1g", "kinetic_energy_and_motion": "Sb 71%, Ba 29%; stretches Ba–Sb"}, {"frequency_cm-1": 123, "symmetry": "E2g", "kinetic_energy_and_motion": "Ba 60%, Sb 40%; stretches Ba–Sb"}], "optical_modes_by_where_symmetry_allows_them": {"Raman": "2A1g + 3E1g + 5E2g", "infrared": "2A2u + 4E1u", "neither Raman nor infrared": "3A2g + B1g + 3B1u + 2B2g + 2B2u + 3E2u"}}, "structure": {"cell": {"a": 10.052, "c": 7.751}, "sites": [["Ba", "4d", "1/3", "2/3", 0], ["Ba", "6g", 0.2559, 0, 0.25], ["Sb", "6g", 0.6096, 0, 0.25]], "relaxed_in": "r²SCAN+rVV10", "starting_structure": "a calculated one from the Materials Project"}, "ground_state": {"method": "r²SCAN+rVV10", "program": "dft", "energy_above_hull_meV_per_atom": 0, "magnetic_order": "ferromagnetic", "kind_of_order_is_decided_in_this_method": false}, "notes_on_the_results": {"notes": ["Those differ slightly, which adds to the error of any difference between the runs, and can by itself fail a check.", "The lines' areas aren't calculated. The DFT code gives a magnet's only in a GGA, and in PBEsol without a U this one has no gap, or almost none.", "The lowest frequency is too near zero to tell whether the crystal would distort, since for such a vibration a real one under 20 cm⁻¹ can't be told from an imaginary one.", "In its harmonic spectrum, by frozen waves, a mode at Γ or on the zone's boundary is too soft, beside the calculation's noise, to be sure of its frequency or that it's real.", "The remaining notes are on the crystal's structure and ground state.", "The magnetic order is undecided, since a rougher run with opposed spins, which are slight within the atomic spheres, ended near or below parallel spins and wasn't followed up.", "In r²SCAN+rVV10, a gap as narrow as this crystal's is often half the real one, or less."]}, "run_times": {"this_property": ["r²SCAN+rVV10 finite-difference Γ-point phonons with their ground state (16 atoms, 80 k-points, spin-polarised): 4.5 min on 16 vCPUs (AMD EPYC).", "r²SCAN+rVV10 finite-difference Γ-point phonons with their ground state (16 atoms, 288 k-points, spin-polarised): 26 min on 16 vCPUs (AMD EPYC).", "PBEsol single point (16 atoms, 3×3×3 k-mesh, spin-polarised): 18 s on 4 vCPUs (AMD EPYC).", "Together these used 8.0 vCPU-hours."]}}